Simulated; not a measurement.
{"formula": "CdSb6S8I4", "space_group": "P-1", "property": "effective masses", "method": {"name": "r²SCAN+rVV10 without spin–orbit coupling or phonons, as the bare bands' conductivity masses, averaged over each edge's carriers at 300 K", "program": "The DFT code and BoltzTraP2 26.3.1", "known_error": "In our tests against HSE06 with spin–orbit coupling, r²SCAN's mean masses were 8% off for the electrons of 12 semiconductors and 13% off for the holes of nine, which were mostly too light."}, "notes": ["A carrier's mass is the harmonic mean over directions.", "The distance to the next band is the least at one k-point, among the states within 0.1 eV of the edge.", "Spin–orbit coupling on its heavy atoms can change the masses markedly.", "Coordinates of k are in the reciprocal axes of the conventional cell.", "The remaining notes are on the crystal's structure and ground state.", "The gap in r²SCAN+rVV10 is typically 20 to 30% too narrow, by our tests.", "With spin–orbit coupling a gap in r²SCAN+rVV10 is usually too narrow, so it needn't be nearer the real one than the gap without."], "structure": {"cell": {"a": 7.324, "b": 8.867, "c": 8.924, "alpha": 90.83, "beta": 71.47, "gamma": 84.34}, "sites": [["Cd", "1a", 0, 0, 0], ["Sb", "2i", 0.2197, 0.706, 0.2151], ["Sb", "2i", 0.2411, 0.0689, 0.5627], ["Sb", "2i", 0.248, 0.3572, 0.8528], ["S", "2i", 0.0844, 0.689, 0.9815], ["S", "2i", 0.0881, 0.9895, 0.2763], ["S", "2i", 0.0963, 0.3565, 0.6106], ["S", "2i", 0.341, 0.072, 0.8112], ["I", "2i", 0.348, 0.7148, 0.541], ["I", "2i", 0.349, 0.3343, 0.1557]], "relaxed_in": "r²SCAN+rVV10", "starting_structure": "a measured one from the Crystallography Open Database"}, "values": {"electron_mass_mₑ": 0.33, "electron_masses_by_direction_mₑ": {"at 7° from [011]": 0.24, "at 17° from [1−10]": 0.31, "at 14° from [11−1]": 0.58}, "electron_mass_within_layers_mₑ": 0.3, "electron_density_of_states_mass_mₑ": 0.33, "effective_density_of_conduction_states_at_300_K_per_cm3": 4.8e+18, "conduction_bottom_at": "zone-boundary point k = (0, 0.5, −0.5)", "distance_to_the_next_conduction_band_eV": 0.4, "hole_mass_mₑ": 0.94, "hole_masses_by_direction_mₑ": {"at 6° from [011]": 0.51, "at 17° from [11−1]": 1.3, "at 18° from a": 2.1}, "hole_mass_within_layers_mₑ": 0.74, "hole_density_of_states_mass_mₑ": 1.7, "effective_density_of_valence_states_at_300_K_per_cm3": 5.4e+19, "valence_top_at": "near k = (0.08, 0.43, 0.34)", "distance_to_the_next_valence_band_eV": 0.06}, "ground_state": {"method": "r²SCAN+rVV10", "program": "dft", "energy_above_hull_meV_per_atom": 0, "magnetic_order": "none"}, "run_times": {"this_property": ["r²SCAN+rVV10 single point with band energies, 6 runs (19 atoms, 24 k-points): from 9 s (bands at 1 k-point) to 61 s (bands at 320 k-points) on 16 vCPUs (AMD EPYC), summing to 3.6 min.", "BoltzTraP2, band interpolation and Boltzmann transport (19 atoms, 7 bands, 564 irreducible k-points): 8 s on 4 vCPUs (AMD EPYC).", "Together these used 59 vCPU-minutes."]}}